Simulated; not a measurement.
{"material": "amorphous Ta₆₁Ti₃₉ oxide", "nominal_atomic_percent": {"O": 69.74, "Ta": 18.46, "Ti": 11.8}, "how_its_cells_were_made": "The learned potential PET-MAD-S 1.6 cooled 6 melts of about 98 atoms (starting temperature 3900 to 4400 K) at 86 to 97 K/ps, with its pressure corrected to DFT's, to 45% of their starting temperature, and then to 300 K in a few ps. VASP, in r²SCAN+rVV10 without spin, then relaxed each glass's atoms and volume at 0 K. Springs kept the hot anions from pairing. So fast a quench leaves more disorder than a real glass has, and the composition may really crystallise or unmix.", "cell": "Number 3 of 6. One cell's values scatter about the glass's.", "atoms_in_the_cell": {"O": 69, "Ta": 18, "Ti": 12}, "structure": {"method": "A learned potential's quench, last relaxed in r²SCAN+rVV10 by our DFT code.", "cubic_cell_side_angstrom": 10.656, "positions_angstrom": {"O": [[4.14, 2.64, 9.34], [1.06, 6.5, 7.94], [6.77, 8.96, 9.33], [5.7, 9.31, 7.01], [7.35, 2.15, 5.34], [5.96, 5.69, 1.97], [9.94, 10.19, 4.8], [7.68, 4.26, 6.95], [9.35, 7.53, 5.25], [0.18, 3.11, 1.83], [9.45, 8.88, 2.64], [6.37, 1.1, 8.12], [4.95, 1.03, 2.24], [2.61, 9.46, 1.68], [0.54, 1.52, 9.4], [6.3, 5.14, 4.61], [4.05, 5.49, 3.28], [0.54, 4.18, 4.48], [3.52, 7.89, 8.03], [4.23, 8.03, 0.23], [2.36, 1.8, 0.7], [9.46, 2.28, 6.96], [2.32, 6.21, 1.77], [2.98, 9.6, 5.92], [0.52, 3.79, 7.99], [7.05, 2.91, 2.49], [8.78, 1.61, 1.22], [5.18, 3.38, 7.07], [8.95, 3.09, 9.51], [10.61, 10.42, 0.45], [3.57, 5.19, 7.66], [2.18, 6.18, 5.21], [0.14, 6.27, 3.2], [4.53, 9.96, 3.78], [4.98, 2.95, 4.27], [0.56, 1.47, 5.47], [6.53, 9.8, 1.53], [4.81, 0.85, 5.83], [9.09, 5.93, 8.78], [8.65, 0.3, 9.0], [6.09, 6.15, 8.79], [0.26, 7.78, 1.05], [9.91, 5.47, 6.46], [2.42, 3.51, 3.19], [7.79, 0.2, 3.62], [2.57, 2.1, 7.08], [6.33, 1.51, 0.19], [4.14, 5.29, 10.39], [2.5, 1.11, 4.18], [3.83, 0.01, 8.32], [8.08, 7.83, 7.39], [6.52, 3.58, 9.33], [4.25, 10.57, 0.1], [9.94, 8.47, 8.83], [7.9, 7.12, 3.19], [1.27, 9.09, 3.84], [0.69, 0.75, 2.46], [8.2, 7.33, 0.3], [4.54, 3.38, 1.4], [0.48, 0.05, 7.41], [8.07, 10.28, 6.18], [8.62, 4.47, 3.91], [0.69, 8.44, 6.41], [4.81, 7.82, 2.54], [9.08, 5.06, 1.44], [4.63, 7.29, 5.24], [9.59, 2.22, 3.79], [6.56, 8.56, 4.58], [1.69, 9.41, 9.54]], "Ta": [[1.99, 5.37, 3.56], [8.45, 8.95, 4.29], [1.22, 10.02, 5.51], [4.97, 4.57, 8.84], [7.54, 7.27, 9.14], [0.98, 2.32, 3.66], [10.05, 7.29, 7.2], [9.02, 1.24, 5.38], [4.63, 9.65, 1.8], [5.93, 6.81, 3.83], [3.45, 9.16, 9.4], [9.29, 4.17, 8.03], [10.44, 10.23, 9.16], [4.12, 6.34, 1.3], [0.8, 9.38, 2.02], [4.32, 1.61, 7.51], [7.18, 0.94, 1.95], [9.32, 6.96, 1.73]], "Ti": [[4.27, 1.22, 4.11], [0.56, 1.65, 0.7], [7.14, 10.04, 7.79], [7.41, 1.97, 9.49], [6.49, 3.65, 5.76], [0.78, 2.06, 7.55], [4.16, 1.85, 0.39], [9.81, 5.52, 4.61], [5.44, 3.98, 2.78], [8.93, 3.46, 2.31], [2.59, 6.57, 7.06], [4.74, 9.08, 5.52]]}}, "density": {"method": "The volume that VASP's r²SCAN+rVV10 gave after the learned potential's quench.", "known_error": "It was 4% from the measured density (root mean square) in 45 oxide glasses and dense films.", "g_per_cm3": 6.77}, "thermal_conductivity": {"method": "Calculated by the harmonic theory of Allen and Feldman, in r²SCAN+rVV10 without spin, by our plane-wave PAW DFT code. That relaxed the cell's atoms again at its volume, to 0.003 eV/Å, and found its force constants by perturbation theory, at 500 eV and Γ. They were interpolated to 4×4×4 wavevectors, with the long-ranged forces of the Born charges. A mode's diffusivity sums its couplings to the others by the heat flux, and we gave that sum's delta function a Gaussian's standard deviation of 1.2 meV, which is four spacings of the lower half of the modes. The modes have Bose–Einstein statistics, and the structure is frozen at every temperature. Anharmonicity, the long free paths of sound waves, any electrons' heat and a film's interfaces are left out.", "known_error": "It usually reads low, and it failed its check on films. For about 55 bulk oxide glasses at room temperature, it gave a median 0.8 of the measured value, and 0.65 to 1.1 for eight in ten. About a quarter of those were measured as diffusivities, which we multiplied by our own heat capacities. For 19 oxide and nitride films the median was 0.8 too, but that range was 0.5 to 1.6, and it predicted the changes between one laboratory's films no better than assuming none. In–Zn and In–Ga–Zn oxides read 0.45 to 0.75, and no oxide of Hf or Zr could be checked. Other temperatures are nearly unchecked, and the cold values can be much lower still, as Si₃N₄'s was at 100 K.", "cautions": ["Some of these results are doubtful; see the notes after them."], "at_300_k_w_per_m_k": 0.866, "along_x_y_and_z_at_300_k_w_per_m_k": [0.906, 0.883, 0.809], "by_temperature_w_per_m_k": {"100 K": 0.409, "150 K": 0.577, "200 K": 0.703, "250 K": 0.797, "300 K": 0.866, "400 K": 0.957, "500 K": 1.01, "600 K": 1.04}, "notes_on_the_results": {"cautions": ["In this cell, some interpolated modes away from Γ are imaginary, and are left out."]}}, "dielectric_response": {"method": "Perturbation theory in r²SCAN+rVV10 by our DFT code, on a shifted 2×2×2 mesh, with the ions' part from the harmonic modes at Γ. One soft mode can dominate that part in a cell.", "known_error": "These weren't themselves checked against measurements. In 356 oxide cells both constants were a median 2% above those of a method in VASP, whose static constant erred by about 25% against measured oxides. That one was 1.6 to 1.8 times too high for five of nine films with much La or Zr, and only 0.4 to 0.6 of the four highest measured constants, those of Nb₂O₅, SrTa₂O₆, LaLuO₃ and a bismuth borate.", "electronic_dielectric_constant": 5.04, "static_dielectric_constant": 25.8, "mean_born_charges_e": {"O": -2.63, "Ta": 6.56, "Ti": 5.26}}, "run_times": ["r²SCAN+rVV10 relaxation, perturbation theory with a field and Allen–Feldman sums in our DFT code (99 atoms): 585 s on 16 vCPUs (AMD EPYC)."]}